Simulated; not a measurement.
{"material": "amorphous SiO₂/largely crystalline HfO₂ with an oxide layer of 75% Mg and 25% Ca", "family": "dipole layers between amorphous silica and largely crystalline hafnia", "design": {"dopant": "Mg", "codopant": "Ca", "share": 25}, "added_cations_1e14_per_cm2": {"Ca": 1.81, "Mg": 5.44}, "method": "Learned potentials made this structure. NEP89 quenched the two films, and PET-MAD relaxed them, and then, with every mass set to 25 u, melted the middle of the stack at 5000 K, held it at 3200 K for 4.5 ps, cooled it to 1400 K in 9 ps and then to 100 K, and relaxed it. r²SCAN at 500 eV (PAW, Γ point, dipole correction) then relaxed it for up to 12 steps, towards 0.12 eV/Å. Atoms tagged 0 stayed where the potentials put them, and those tagged 2 moved as one body. The undoped stacks' and crystalline oxides' values were calculated beforehand in the DFT code, with the same PAW files. A threshold shift is the vacuum step of a blank, which is the same stack with a layer of HfO₂, less this stack's.", "check_against_measurements": "This method missed its check: for six elements, differences between mean shifts were 0.32 V off, where 0.25 was allowed and predicting no change gives 0.44. That supports a large change's direction, and not its size. The other quantities are unchecked. No measured shift was compared for Ca.", "limits": "There is no silicon channel, gate metal or fixed charge, and the layer was put at the interface by hand. The potentials have no explicit long-range electrostatics. PET-MAD's energies favour large dipoles more than r²SCAN's do, so it probably exaggerates differences between layers. The slab's free faces can set its gap. The melt's height is fixed by an assumed volume for each oxide, which the added thickness mostly repeats.", "note": "This is one small glass. Its step scatters from glass to glass by 0.6 to 1.2 V, depending on the layer, so only the mean of many is a prediction. A state's shares are as the DFT code divides it among the atoms, and another division would give other shares.", "zero_of_the_shifts": "The blank only adds HfO₂ to HfO₂, which should shift nothing, yet its vacuum step lies 0.26 ± 0.05 V from that of the stack with no layer, for an unknown cause. So the zero of these shifts is unsure by about that much, and those from the blank were mostly more negative than the measured ones.", "threshold_shift_of_all_cells_V": {"mean": -0.391, "standard_error": 0.074, "cells": 128, "mean_from_the_stack_with_no_layer": -0.126}, "r2SCAN": {"vacuum_step_hafnia_less_silica_eV": -1.045, "slab_gap_eV": 4.217, "highest_filled_state_shares": {"O": 0.94, "Si": 0.0, "Hf": 0.04, "Ca": 0.01, "Mg": 0.02}, "lowest_empty_state_shares": {"O": 0.4, "Si": 0.0, "Hf": 0.6, "Ca": 0.0, "Mg": 0.0}, "threshold_shift_V": 0.161, "largest_force_left_eV_per_angstrom": 0.09, "dopants": {"Ca": {"effective_coordination_number": 4.94, "oxygen_bond_angstrom": 2.34, "share_of_its_oxygens_on_Si": 0.17, "share_of_its_oxygens_on_Hf": 0.83}, "Mg": {"effective_coordination_number": 4.36, "oxygen_bond_angstrom": 2.035, "share_of_its_oxygens_on_Si": 0.3, "share_of_its_oxygens_on_Hf": 0.7}}, "Si_O_Si_bridges": 46, "oxygens_on_one_Si": 4, "O_O_bonds": 0}, "structure_from_the_learned_potentials": {"cell_angstrom": [10.5, 10.5, 28.0], "elements": "O Si O O O O Si O O O Si O O Si O O Si Si Si O O Si O O O Si Si O Si O O O Si O O Si Si O O Si O Si O Si O O O O Si Si O O Si O O Si O O Si O O O O O O O Si O O O Si O O O Hf O O O O O Hf O O Hf O O Hf O O O Hf O O O Hf O O O Hf O Hf O O O O O O O O O O O Hf O O Hf Hf Hf O O Hf O O Hf Hf Hf Hf Hf Hf Hf O O O Hf Hf Hf O O O O O O Hf O Ca O Mg O O O Mg Ca Mg Mg O Mg Mg O O O", "tags": "0100100010110011011101001011001101001001100010000001001000010111011011111122122211121122122121122121112221121222221121222221212221111111211112121111111111111111", "positions_angstrom": [[7.891, 5.193, 6.392], [9.295, 1.724, 10.44], [6.822, 0.282, 8.122], [1.609, 0.13, 8.072], [1.852, 1.657, 10.365], [0.536, 1.276, 5.951], [8.693, 3.921, 7.056], [8.406, 7.182, 8.093], [3.188, 9.286, 11.901], [0.491, 7.145, 7.986], [8.933, 4.621, 10.154], [7.777, 1.764, 9.929], [2.058, 3.404, 5.442], [9.74, 7.282, 9.032], [9.765, 6.02, 10.13], [7.078, 9.005, 9.995], [4.563, 2.6, 8.331], [3.336, 7.634, 11.867], [1.868, 5.083, 11.463], [7.517, 4.812, 10.895], [5.439, 8.671, 7.825], [9.811, 9.346, 11.539], [3.94, 5.146, 5.303], [1.858, 6.798, 5.713], [2.381, 5.25, 9.878], [4.308, 0.776, 6.002], [6.07, 5.549, 11.144], [0.527, 9.171, 12.504], [6.03, 9.64, 8.976], [7.02, 7.79, 5.919], [5.767, 9.587, 12.259], [6.749, 9.7, 15.232], [7.302, 1.797, 8.388], [9.868, 8.587, 10.034], [4.41, 7.724, 5.558], [0.564, 7.515, 6.389], [6.942, 8.605, 11.552], [9.622, 7.086, 5.761], [4.414, 2.258, 5.253], [3.153, 2.358, 11.076], [9.546, 0.492, 11.413], [1.221, 1.483, 8.875], [6.127, 2.892, 8.428], [3.434, 6.524, 6.039], [5.488, 4.882, 12.478], [3.928, 3.719, 7.376], [5.436, 10.142, 5.645], [4.317, 1.161, 7.594], [8.194, 6.815, 6.513], [3.628, 3.622, 5.787], [8.135, 2.38, 7.104], [2.137, 6.57, 12.061], [0.884, 2.815, 6.371], [3.536, 6.479, 7.649], [10.13, 1.467, 9.088], [1.424, 10.497, 6.451], [8.848, 4.271, 8.617], [2.868, 0.084, 5.714], [5.616, 8.594, 6.208], [9.53, 3.287, 10.96], [0.703, 9.109, 6.132], [6.508, 7.07, 11.535], [2.841, 3.72, 11.931], [4.832, 10.252, 9.911], [10.112, 3.799, 6.283], [4.049, 2.752, 9.819], [3.672, 6.143, 9.289], [1.507, 2.741, 7.888], [5.113, 5.462, 9.799], [8.371, 8.845, 12.248], [4.43, 10.242, 11.478], [3.724, 7.472, 10.255], [1.402, 9.187, 17.1], [6.666, 8.346, 17.965], [10.182, 0.589, 21.217], [8.435, 9.973, 20.93], [10.203, 1.197, 18.961], [6.683, 9.651, 22.742], [8.433, 7.25, 20.738], [8.43, 2.0, 20.731], [10.251, 5.14, 17.038], [6.553, 4.458, 15.23], [3.472, 3.185, 18.112], [4.932, 8.504, 22.319], [10.04, 6.093, 18.926], [8.392, 0.825, 16.994], [1.431, 8.506, 22.323], [1.431, 4.727, 20.933], [3.116, 0.78, 19.077], [4.931, 9.974, 20.928], [8.431, 3.251, 22.317], [4.971, 5.674, 17.143], [8.432, 4.725, 20.931], [1.452, 6.192, 16.79], [8.562, 7.527, 18.564], [3.183, 1.958, 22.686], [3.186, 7.21, 22.695], [0.126, 4.099, 15.224], [6.682, 5.838, 21.222], [8.798, 3.677, 17.506], [0.116, 1.972, 15.247], [4.888, 0.699, 17.032], [4.929, 4.726, 20.931], [6.678, 7.21, 22.69], [6.681, 1.959, 22.684], [3.25, 6.046, 19.03], [10.27, 10.465, 15.191], [4.928, 7.251, 20.735], [9.954, 8.899, 19.029], [4.929, 2.0, 20.731], [10.178, 1.957, 22.69], [1.431, 9.975, 20.93], [3.181, 0.589, 21.216], [1.428, 7.253, 20.74], [1.116, 3.933, 17.931], [8.271, 2.048, 18.56], [8.433, 8.503, 22.321], [2.979, 4.975, 17.221], [3.18, 9.652, 22.743], [1.428, 2.002, 20.733], [4.93, 3.251, 22.317], [10.183, 9.65, 22.746], [10.179, 7.208, 22.699], [10.162, 10.034, 17.34], [10.181, 5.841, 21.224], [1.608, 2.16, 18.629], [1.43, 3.253, 22.319], [6.683, 0.588, 21.215], [3.18, 5.841, 21.223], [5.072, 5.541, 14.353], [8.382, 6.172, 16.782], [1.406, 1.257, 16.868], [6.691, 0.738, 19.094], [6.91, 4.788, 17.151], [5.052, 7.176, 18.572], [4.915, 1.868, 18.605], [6.681, 4.399, 22.744], [6.806, 6.005, 19.054], [8.896, 2.088, 14.235], [6.443, 3.159, 18.265], [3.866, 8.561, 17.821], [10.181, 4.398, 22.747], [3.122, 10.111, 16.794], [3.18, 4.399, 22.746], [1.51, 7.621, 18.587], [3.329, 4.717, 15.117], [8.272, 0.329, 14.854], [8.986, 8.567, 16.768], [4.284, 7.308, 13.12], [3.284, 9.738, 14.888], [5.089, 8.85, 14.329], [9.048, 4.07, 13.405], [1.512, 10.173, 13.85], [7.428, 7.923, 15.849], [5.909, 7.158, 15.022], [6.605, 10.197, 17.189], [1.855, 3.899, 13.928], [0.639, 4.652, 12.403], [1.5, 1.887, 13.945], [3.971, 1.235, 11.94]]}, "structure_after_r2SCAN": {"cell_angstrom": [10.5, 10.5, 28.0], "elements": "O Si O O O O Si O O O Si O O Si O O Si Si Si O O Si O O O Si Si O Si O O O Si O O Si Si O O Si O Si O Si O O O O Si Si O O Si O O Si O O Si O O O O O O O Si O O O Si O O O Hf O O O O O Hf O O Hf O O Hf O O O Hf O O O Hf O O O Hf O Hf O O O O O O O O O O O Hf O O Hf Hf Hf O O Hf O O Hf Hf Hf Hf Hf Hf Hf O O O Hf Hf Hf O O O O O O Hf O Ca O Mg O O O Mg Ca Mg Mg O Mg Mg O O O", "tags": "0100100010110011011101001011001101001001100010000001001000010111011011111122122211121122122121122121112221121222221121222221212221111111211112121111111111111111", "positions_angstrom": [[7.891, 5.193, 6.392], [9.289, 1.693, 10.428], [6.822, 0.282, 8.122], [1.609, 0.13, 8.072], [1.851, 1.642, 10.361], [0.536, 1.276, 5.951], [8.693, 3.921, 7.056], [8.406, 7.182, 8.093], [3.177, 9.265, 11.826], [0.491, 7.145, 7.986], [8.982, 4.611, 10.153], [7.767, 1.74, 9.93], [2.058, 3.404, 5.442], [9.74, 7.282, 9.032], [9.79, 6.025, 10.112], [7.084, 8.979, 9.965], [4.563, 2.6, 8.331], [3.314, 7.606, 11.79], [1.852, 5.092, 11.351], [7.557, 4.807, 10.872], [5.439, 8.671, 7.825], [9.81, 9.31, 11.465], [3.94, 5.146, 5.303], [1.858, 6.798, 5.713], [2.414, 5.234, 9.792], [4.308, 0.776, 6.002], [6.092, 5.522, 11.034], [0.564, 9.051, 12.339], [6.03, 9.64, 8.976], [7.02, 7.79, 5.919], [5.762, 9.535, 12.198], [6.864, 9.531, 14.925], [7.302, 1.797, 8.388], [9.826, 8.615, 9.954], [4.41, 7.724, 5.558], [0.564, 7.515, 6.389], [6.946, 8.564, 11.51], [9.622, 7.086, 5.761], [4.414, 2.258, 5.253], [3.15, 2.344, 11.07], [9.539, 0.448, 11.388], [1.221, 1.483, 8.875], [6.127, 2.892, 8.428], [3.434, 6.524, 6.039], [5.429, 4.802, 12.288], [3.928, 3.719, 7.376], [5.436, 10.142, 5.645], [4.317, 1.161, 7.594], [8.194, 6.815, 6.513], [3.628, 3.622, 5.787], [8.135, 2.38, 7.104], [2.081, 6.586, 11.938], [0.884, 2.815, 6.371], [3.536, 6.479, 7.649], [10.127, 1.454, 9.074], [1.424, 10.497, 6.451], [8.848, 4.271, 8.617], [2.868, 0.084, 5.714], [5.616, 8.594, 6.208], [9.521, 3.246, 10.932], [0.703, 9.109, 6.132], [6.52, 7.031, 11.495], [2.838, 3.739, 11.857], [4.831, 10.254, 9.889], [10.112, 3.799, 6.283], [4.044, 2.736, 9.812], [3.706, 6.127, 9.246], [1.507, 2.741, 7.888], [5.175, 5.469, 9.668], [8.379, 8.811, 12.208], [4.431, 10.226, 11.451], [3.761, 7.454, 10.204], [1.515, 9.047, 16.733], [6.798, 8.181, 17.63], [10.292, 0.402, 20.805], [8.545, 9.786, 20.518], [10.315, 1.024, 18.557], [6.793, 9.464, 22.33], [8.543, 7.062, 20.326], [8.54, 1.813, 20.319], [10.356, 4.993, 16.692], [6.734, 4.333, 14.834], [3.57, 3.01, 17.76], [5.041, 8.317, 21.908], [10.148, 5.926, 18.56], [8.497, 0.659, 16.616], [1.541, 8.318, 21.911], [1.541, 4.54, 20.521], [3.224, 0.588, 18.653], [5.041, 9.787, 20.516], [8.541, 3.064, 21.905], [5.074, 5.491, 16.702], [8.542, 4.538, 20.519], [1.546, 6.037, 16.424], [8.684, 7.375, 18.184], [3.293, 1.771, 22.275], [3.296, 7.023, 22.283], [0.156, 3.936, 14.914], [6.792, 5.651, 20.81], [8.9, 3.525, 17.157], [0.169, 1.821, 14.881], [5.02, 0.554, 16.642], [5.039, 4.539, 20.52], [6.788, 7.023, 22.278], [6.791, 1.772, 22.273], [3.376, 5.889, 18.634], [10.353, 10.323, 14.835], [5.038, 7.064, 20.323], [10.071, 8.739, 18.658], [5.039, 1.813, 20.319], [10.288, 1.77, 22.278], [1.541, 9.788, 20.518], [3.291, 0.402, 20.804], [1.538, 7.066, 20.329], [1.221, 3.774, 17.573], [8.378, 1.875, 18.168], [8.543, 8.316, 21.909], [3.054, 4.793, 16.881], [3.29, 9.464, 22.331], [1.538, 1.815, 20.321], [5.04, 3.064, 21.905], [10.293, 9.463, 22.334], [10.289, 7.021, 22.287], [10.273, 9.878, 16.965], [10.291, 5.654, 20.813], [1.718, 1.997, 18.237], [1.54, 3.066, 21.907], [6.793, 0.401, 20.803], [3.29, 5.654, 20.812], [5.117, 5.424, 14.17], [8.511, 6.01, 16.387], [1.525, 1.125, 16.466], [6.799, 0.567, 18.696], [7.045, 4.625, 16.786], [5.17, 6.998, 18.157], [5.034, 1.709, 18.208], [6.791, 4.212, 22.333], [6.906, 5.805, 18.633], [8.92, 1.951, 13.94], [6.552, 2.974, 17.841], [4.012, 8.394, 17.396], [10.291, 4.211, 22.335], [3.224, 10.004, 16.489], [3.289, 4.212, 22.335], [1.627, 7.471, 18.194], [3.365, 4.534, 14.839], [8.354, 0.156, 14.482], [9.133, 8.392, 16.393], [4.251, 7.222, 13.025], [3.398, 9.676, 14.592], [5.161, 8.721, 14.159], [8.839, 4.004, 13.344], [1.652, 10.077, 13.556], [7.6, 7.768, 15.458], [6.045, 7.017, 14.738], [6.718, 10.03, 16.842], [1.833, 3.819, 13.692], [0.591, 4.642, 12.216], [1.542, 1.771, 13.572], [3.992, 1.22, 11.912]]}, "run_times": ["melt and quench of 2 cells with the learned potential PET-MAD, 64 runs (160 atoms): 2,763 to 6,867 s each on 4 vCPUs (AMD EPYC).", "r²SCAN relaxation, 128 runs (160 atoms): 96 to 1,149 s each on 16 vCPUs (AMD EPYC, Intel Xeon).", "HSE06 single point, 4 runs (160 atoms): 396 to 776 s each on 16 vCPUs (AMD EPYC, Intel Xeon)."]}